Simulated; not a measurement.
{"formula": "BaSrZrO4", "space_group": "I4mm", "property": "relaxed structure and formation energy", "method": {"name": "r²SCAN", "program": "dft", "known_error": "On oxides and halides in our tests, it missed measured formation enthalpies by 0.07 eV per atom and volumes by 1% on average. Its competing phases and elements may have used one too. Put on one zero, their energies agreed within 0.13 meV per atom in nine of ten, but about one magnetic run in fifty ended in another state."}, "notes": ["A learned potential took the relaxation's first steps, and DFT finished it. No distortion of lower symmetry was looked for, except any that an order of spins or orbitals brings, so the crystal may be unstable against one.", "The hull is built from a list of measured and predicted phases of these elements, in the same method. Most of those were relaxed by a learned potential and then loosely by DFT, which in a few left the potential's cell as it was.", "In our tests the cohesive energies of 22 transition metals missed by 0.4 eV per atom on average, and a compound carries its elements' errors in proportion.", "A label such as O1 counts that element's sites, in the structure's order.", "The formation energy is relative to bcc Ba, fcc Sr (ferromagnetic in r²SCAN, unlike the real metal; the moments lower that metal by about 8 meV per Sr atom), ω-Zr (lower in r²SCAN than its usual form) and O₂ molecules.", "Our list of phases has no other structure of this formula, so none was compared.", "The gap in r²SCAN is typically 20 to 30% too narrow, by our tests."], "values": {"formation_energy_eV_per_atom": -3.371, "energy_above_hull_meV_per_atom": 48, "cohesive_energy_eV_per_atom": 6.35, "band_gap_eV": 3.74, "gap_is_direct": false, "least_direct_gap_eV": 3.82, "density_g_per_cm3": 5.56, "volume_Å3_per_atom": 16.21, "magnetic_order": "none", "dimensions_of_bonding": 3, "is_polar": true, "nearest_neighbours_Å": {"Zr–O": 2.08, "Ba–O": 2.5, "Sr–O": 2.53}, "neighbours": {"Ba": "9 O (1 at 2.50, 4 at 2.90 and 4 at 2.95 Å)", "Sr": "9 O (1 at 2.53, 4 at 2.77 and 4 at 2.95 Å)", "Zr": "6 O (4 at 2.08, 1 at 2.09 and 1 at 2.15 Å) [ZrO₆ octahedron]", "O1": "1 Zr at 2.15 Å, 1 Sr at 2.53 Å and 4 Ba at 2.95 Å", "O2": "1 Zr at 2.09 Å, 1 Ba at 2.50 Å and 4 Sr at 2.95 Å", "O3": "2 Zr at 2.08 Å (177° apart), 2 Sr at 2.77 Å and 2 Ba at 2.90 Å"}, "shortest_distances_of_other_pairs_Å": {"Sr–Zr": 3.49, "Ba–Zr": 3.54, "Ba–Sr": 3.86}, "lowest_mixture_of_other_formulas": [{"formula": "BaZrO3", "space_group": "Pm-3m", "share_of_atoms": 0.714, "formation_energy_eV_per_atom": -3.596, "structure_is_from": "the Materials Project"}, {"formula": "SrO", "space_group": "Fm-3m", "share_of_atoms": 0.286, "formation_energy_eV_per_atom": -2.976, "structure_is_from": "the Materials Project"}], "energy_above_that_mixture_meV_per_atom": 48}, "structure": {"cell": {"a": 4.159, "c": 13.121}, "sites": [["Ba", "2a", 0, 0, 0], ["Sr", "2a", 0, 0, 0.2942], ["Zr", "2a", 0, 0, 0.6505], ["O", "2a", 0, 0, 0.4868], ["O", "2a", 0, 0, 0.8095], ["O", "4b", 0, 0.5, 0.1544]], "relaxed_in": "r²SCAN", "before_relaxation": {"source": "a calculated one from the Alexandria database", "space_group": "I4mm", "cell": {"a": 4.211, "c": 13.237}, "sites": [["Ba", "2a", 0, 0, 0], ["Sr", "2a", 0, 0, 0.294], ["Zr", "2a", 0, 0, 0.6499], ["O", "2a", 0, 0, 0.4851], ["O", "2a", 0, 0, 0.8088], ["O", "4b", 0, 0.5, 0.1534]]}}, "notes_on_the_results": {"notes": ["Through its 9 O, Ba shares faces with 4 Ba, 1 Sr and 4 Zr, edges with 4 Sr, and corners with 4 Ba, 4 Sr and 1 Zr. Through its 9 O, Sr shares faces with 1 Ba, 4 Sr and 4 Zr, edges with 4 Ba, and corners with 4 Ba, 4 Sr and 1 Zr. Through its 6 O, Zr shares faces with 4 Ba and 4 Sr, and corners with 1 Ba, 1 Sr and 4 Zr (Zr–O–Zr 177°).", "No moments survive from a start with parallel spins.", "The band gap is indirect, from the zone-boundary point k = (0.5, 0.5, 0) to Γ. The least direct gap lies at Γ. Here k is in the reciprocal axes of the conventional cell."]}, "run_times": {"relaxation_and_ground_state": ["The learned potential PET-MAD, first guess at the structure, which DFT may not use (7 atoms): 15 s on 4 vCPUs (AMD EPYC).", "r²SCAN single point, 2 runs (7 atoms): 9 s (100 k-points, spin-polarised) and 12 s (400 k-points) on 4 vCPUs (AMD EPYC).", "r²SCAN relaxation (7 atoms, 100 k-points, 5 steps): 10 s on 4 vCPUs (AMD EPYC).", "r²SCAN single point with band energies, 2 runs (7 atoms, 100 k-points): 8 s (bands at 21 k-points) and 12 s (bands at 60 k-points) on 4 vCPUs (AMD EPYC).", "Together these used 4.4 vCPU-minutes."]}}